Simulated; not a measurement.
{"formula": "NbBrCl3", "space_group": "C2/m", "property": "spin–orbit splittings at the band edges", "method": {"name": "r²SCAN with spin–orbit coupling", "program": "dft", "known_error": "In our tests on 11 semiconductors with no atom heavier than tellurium, r²SCAN's split-off energies were typically 5% under the measured ones (in Carrier and Wei, arXiv:cond-mat/0403409), while its gaps are usually too narrow, and its spin splittings have had only one test against measurement (Sakano et al., arXiv:1205.3005)."}, "notes": ["The bands, and so the gap, were made self-consistent with spin–orbit coupling, with no atom moved.", "The crystal has an inversion, which with time reversal keeps every level twofold, so no band's spins are split.", "Coordinates of k are in the reciprocal axes of the conventional cell.", "The remaining notes are on the crystal's structure and ground state.", "The gap of a halide in r²SCAN+rVV10 is typically 25 to 35% too narrow, by our tests."], "structure": {"cell": {"a": 12.028, "b": 6.909, "c": 8.225, "beta": 131.37}, "sites": [["Nb", "4g", 0, 0.2215, 0], ["Br", "4i", 0.226, 0, 0.1912], ["Cl", "4i", 0.3172, 0, 0.8438], ["Cl", "8j", 0.0275, 0.2431, 0.3055]], "relaxed_in": "r²SCAN+rVV10", "starting_structure": "a calculated one from the Open Quantum Materials Database"}, "values": {"r²SCAN_gap_without_the_coupling_eV": 1.22, "r²SCAN_gap_with_the_coupling_eV": 1.21, "valence_top_at": "near k = (0.5, 0, −0.67)", "conduction_bottom_at": "Γ", "valence_spin_splitting_meV": 0, "valence_spin_splitting_coefficient_α_eV_Å": 0, "conduction_spin_splitting_meV": 0, "conduction_spin_splitting_coefficient_α_eV_Å": 0}, "ground_state": {"method": "r²SCAN+rVV10", "program": "dft", "energy_above_hull_meV_per_atom": 3, "magnetic_order": "none"}, "notes_on_the_results": {"notes": ["Without the coupling, neither edge is a threefold level that lies clear of the other bands, so no split-off energy is given."]}, "run_times": {"this_property": ["r²SCAN single point, 2 runs (10 atoms): 8 s (144 k-points) and 14 s (45 k-points) on 4 vCPUs.", "r²SCAN single point with band energies, 2 runs (10 atoms, 45 k-points): 5 s (bands at 16 k-points) and 9 s (bands at 69 k-points) on 4 vCPUs (AMD EPYC).", "r²SCAN+SOC single point with band energies (10 atoms, 45 k-points, with a search for the band edges over many further k-points): 15 s on 16 vCPUs (Intel Xeon).", "Together these used 6.4 vCPU-minutes."]}}